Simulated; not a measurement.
{"film": "RhSi", "face": "MnP-type RhSi(011)", "precursor": "Rh(C2H4)2Cp", "co_reactants": ["SiCl4", "H2"], "abbreviations": {"CpH": "cyclopentadiene, C5H6", "Cp": "cyclopentadienyl, C5H5"}, "about": "A calculated cycle of thermal atomic layer deposition (ALD), in growth on one face of the film itself, so it says nothing of nucleation on another material. Its values are calculated, and use a measurement only where they say so. The precursor and the process may never have been tried, and volatility wasn't calculated. * marks an adsorbed species, (g) a gas and (s) a solid. Formulas show which atoms are joined, and no multiple bonds.", "caveat": "In rev-vdW-DF2's tests of this slab with Cl, CO and an adatom, a finer k-mesh than the energies' moved an energy of adsorption by up to 0.02 eV (1.2%), and more held layers by 0.05 eV (3.8%), where the percentages are of those energies' mean size. The film is taken to be this form of the crystal, though it may grow in another, or be amorphous.", "series": ["Thermal ALD on MnP-type RhSi(011) with SiCl4 and then H2, in which the metal's precursor changes", "Thermal ALD on MnP-type RhSi(011) from Rh(C2H4)2Cp, in which the co-reactant changes", "Thermal ALD from Rh(C2H4)2Cp and SiCl4 and then H2, in which the film or its face changes"], "conditions": "Rh(C2H4)2Cp at 10 Pa for 2 s, then SiCl4 at 100 Pa for 10 s, then H2 at 100 Pa for 10 s, each followed by 5 s in vacuum.", "method": {"slab": "The slab was cut from the crystal at rev-vdW-DF2's lattice (a = 5.570, b = 3.107, c = 6.393 Å), and is 7.0 Å thick, with its lowest 50% of atoms held and Si outermost. In rev-vdW-DF2 it had the lowest surface energy of 38 endings of 9 low-index faces that aren't polar, each in its smallest cell, at chemical potentials midway between those of the film's equilibria with its two neighbouring solids.", "dft": "Plane-wave PAW DFT in our DFT code. Each adsorbed fragment and each step was calculated alone on a slab about 11 to 14 Å wide. Learned potentials proposed poses and paths, and rev-vdW-DF2 gave the structures and the adsorbates' harmonic vibrations. r²SCAN+rVV10, optB88-vdW and RPBE are single points on those. optB88-vdW is close kin to rev-vdW-DF2, so their agreement shows little. RPBE has no dispersion, and can leave a molecule unbound on those structures, which acts as a false barrier to its landing, so its kinetics means little for bulky precursors.", "network": "The steps were listed by rule: the loss of each ligand, the scissions of small fragments, chosen transfers of H and of ligands, and the ways to volatile products. A step outside that list may be faster. A metal complex or silane that any of our cycles doses is taken only in the pose in which it lands, even where a step makes it on the face. Some have a form that is lower by 0.2 to about 2 eV, so such a step can be far too slow. A larger ligand breaks down only by the one or two routes that a rough search with the learned potential PET-MAD found easiest, and takes H in one order. That choice matters: for one Ru precursor, adding other cycles' carbon fragments cut the growth 7 to 600 times, and the precursor's own deposition thousands of times.", "rates": "Harmonic transition-state theory, on the adsorbates' own modes less a saddle's lowest, with those under 50 cm⁻¹ raised to that, and ideal gases with their full entropy. There's no tunnelling, and equivalent paths count once. Diffusion and a molecule's landing in its adsorbed state are assumed to have no barrier. An atom joins or leaves a solid, with no barrier, as a bare adatom. On a flat face a lone one usually lies well above the solid, so the last ligand may leave more easily at a real step or island. A metal atom can also do so with one of the face's O, as at a kink, and in a further run with one halogen. Either can give etching, which may or may not be real. Where DFT's layers of a compound film's own elements, or of Al or Zn, gather into islands, atoms also pass straight between those and the solids, which can speed etching as well as growth, though a step's values are a lone adatom's. Other atoms first have to leave theirs.", "simulation": "Our own mean-field rate equations, with 15 sites a nm² and nothing fitted to measurements, ran from the clean face for up to 100 cycles. Residues can go on building up for thousands, so even a growth that isn't marked as still changing may later fall, or stop. By-products never return, one with a metal, Si or B but no C or H leaves no faster than its vapour pressure in that functional allows (where it isn't also a reactant, and the calculated solids and 100 Pa of O2 can make it up; RPBE's is often many powers of ten above the others', and can give false etching), and the face keeps its structure. In a cycle, residues stay on top and block the face, and a solid that their chemical potentials favour is only noted. The precursor was also run by itself, on the steps that all its cycles on this face share, and once more with its metal's carbides, nitrides, oxides and phosphides free to grow and one atomic layer of the film within reach. Any carbon of its own can also become graphite, with no barrier, in a third such run, and in no other. In those three its own O, and its N except on a nitride, are crowded as its other fragments are. No other solid has a surface of its own, so the model can miss the growth of an oxide that ends a real window. The cycles ended sooner only where they repeated exactly, or were very slow to integrate. Any others are marked as still changing if their deposit varied by over 5% plus 0.005 atoms a nm² in the last 30, unless they swing. A swing's mean can depend on the time steps. The metal and each calculated compound of the film's two elements can grow, with no barrier to nucleation or to mixing, though a bare metal atom reaches a compound only through its pure solid, and one atomic layer of the earlier film can react in each cycle, or in the whole of a reactant's run by itself. Many windows rest on that depth. Si or B that nothing takes up stays adsorbed, so its dose limits itself by assumption. Bare foreign adatoms that are under 1e-20 a site name no solid, unless the face also holds islands of them, or bare carbon chains. A gas whose solids weren't calculated is assumed to have another halide's vapour pressure: RhCl3 takes RhI3's. In rev-vdW-DF2 at 300 °C, 37 pairs of one metal's like chlorides, bromides and iodides, of which at least one was under 100 Pa, differed by a mean 0.8 powers of ten (6% of the free energy of vaporisation), and Mo's and Rh's fluorides by up to 4.", "crowding": "A fragment's binding weakens as in DFT's layers of it, or of one with the same two or more atoms other than H, and steeply beyond the densest, which a small cell can make too sharp for a large ligand. Any other, and NH3, is raised by the layer's spreading pressure times its van der Waals footprint, and if it's volatile by at most its binding. Any attraction in DFT's layers is left out, unless single atoms gather into islands. A gas with a calculated vapour pressure counts as volatile above 1e-4 Pa, a sharp switch that can itself start or stop the growth. Only this cycle's own layers lend their curves, so another cycle on this face may crowd the same fragment differently. A molecule that may lie on top of the layer takes almost no room, so one that evaporates slowly can pile up past a layer. A metal complex's saddle is raised as its reactants are, and any other by the mean of its two sides. There are no hydrogen bonds between unlike species, so NH3 and H2O are hindered too much. In 5678 of our rev-vdW-DF2 calculations of a fragment or a saddle in a layer of another, made after this rule was chosen, the mean rise was 0.52 eV, and 0.80 eV by this rule, whose mean error was 0.50 eV (77% of the rises' mean size). 40% of those layers were of O, CO, Cl or F, and 75% on pure metals. A full layer can jam, since a step's products need their whole size in it, which can give a false lack of growth. Growth can be very sensitive to those sizes: making one residue 7% smaller cut one cycle's a hundredfold, and giving fragments that differ only in H their own sizes, in place of one, moved some onsets by over 200 K, in several functionals alike. The model also assumes that H crowds only H, that bare metal atoms crowd only each other, that a co-reactant's own O, N, halogen, Si, B, Al or Zn species crowd only each other (but for O beside a halide or oxide precursor), and that all the rest crowd each other. In DFT's layers those groups do crowd each other. The assumption stands in for a real layer's defects and for reactions on top of it, so the groups' amounts can add up to more than a real face holds. One further run has a single group. Where a layer was calculated in two cells, and its lone fragment binds more strongly in the wider one than in the narrower, that gain is left out, as is any smaller repulsion."}, "checks_against_measurements": ["This model missed our pass mark against published processes (70% of each outcome right, and temperatures within 50 K, better than guessing their median and 75% in order). So did an earlier version, whose cases guided its changes. It ran at its own doses, on flat faces, and is fitted to no case, but wasn't built blind to any. Growth counted, self-limited or not, at any temperature that the paper tried, unless one foreign solid stayed favoured. The figures are rev-vdW-DF2's. Its new cases are too few for a pass. Of 6 processes that grew the metal, it grew it in 3, but all of those are just old cases with one more dose. In 6 that grew an oxide or a nitride, it grew no metal, but nothing else either. For 7 precursors, its temperatures of decomposition were a mean 219 K from the published ones (42% of the absolute temperature; +162 K with its sign), or 120 K (23%; +40 K) if their carbon can become graphite, against 85 K for guessing their median. Many of the published ones are only upper bounds, and one is disputed. On the old cases, which are no test of the changes, it grew the metal in 19 of the 24 that did (RPBE in 4, and rev-vdW-DF2 in 2 if every adsorbate crowds every other), and wrongly in 3 of the 11 that didn't. It was off by 78 K (16%; +58 K) in 18 lowest reported temperatures of growth, against 47 K for guessing, and by 267 K (50%; +255 K) in 8 of decomposition, or 126 K (24%; +37 K) with graphite, against 86 K. Temperatures outside 50 to 650 °C count as those ends, and without graphite 9 of the 15 precursors didn't decompose below 650 °C. Most of the processes that grew the metal burn the ligands of Ru, Rh or Ir, and none confirms the model's growth from a chloride, or of a silicide or an aluminide.", "Against the tabulated enthalpies of 26 whole reactions of 12 precursors (halides, carbonyls and RuO₄), for each molecule of precursor, the mean absolute error was 1.57 eV (47% of the mean size) in rev-vdW-DF2, 1.59 (47%) in r²SCAN+rVV10, 1.94 (57%) in optB88-vdW and 1.76 (52%) in RPBE. Every one was too far uphill in every method, so the methods' spread doesn't show this error. VASP repeated three of them in all but RPBE, and was a further 0.05 to 0.36 eV uphill (2% to 13% of the error). In rev-vdW-DF2, 93 differences between them of over 0.3 eV (5.1 on average) were 15% off, and 95% had the right sign. So rev-vdW-DF2 missed our pass mark (0.5 eV and 15%). For 3 that burn two precursors' ligands, the mean absolute error was 5.53 eV (8.9% of the mean size) in rev-vdW-DF2, 4.46 (7.1%) in r²SCAN+rVV10, 5.67 (9.1%) in optB88-vdW and 4.88 (7.8%) in RPBE. So rev-vdW-DF2 missed our pass mark (the same).", "Against 15 barriers of small molecules on Ru, Rh, Ir and NiAl, derived from measurements (three are those of functionals that match molecular beams, one of them RPBE), the mean absolute error was 0.41 eV (46% of the mean size) in rev-vdW-DF2, 0.50 (55%) in r²SCAN+rVV10, 0.35 (39%) in optB88-vdW and 0.16 (18%) in RPBE. On average rev-vdW-DF2 put the 7 from the gas 0.56 eV (77%) too low, the 5 splittings on the surface 0.29 eV (31%) too low and the 3 recombinations 0.28 eV (22%) too high. In rev-vdW-DF2, 29 differences between them of over 0.2 eV (0.87 on average) were 58% off, and 86% had the right sign. So rev-vdW-DF2 missed our pass mark (0.2 eV and 25%, with differences under 50% off and 85% right in sign). RPBE met it. Trends between faces are barely tested. No measured case had a halogen, a precursor or a large ligand, or was on Mo or a silicide.", "Against 9 binding energies of H, O and small molecules on Ru, Rh and Ir, derived from measurements, the mean absolute error was 0.33 eV (29% of the mean size) in rev-vdW-DF2, 0.49 (43%) in r²SCAN+rVV10, 0.33 (29%) in optB88-vdW and 0.29 (25%) in RPBE. In rev-vdW-DF2, all of them were too strong. RPBE's error is mostly that of NH₃ and two alkanes, which it binds too weakly or not at all. In rev-vdW-DF2, 7 differences between them of over 0.2 eV (0.61 on average) were 25% off, and 100% had the right sign. So rev-vdW-DF2 missed our pass mark (0.2 eV and 25%, with differences under 50% off and 85% right in sign). Trends between faces are barely tested. No measured case had a halogen, a precursor or a large ligand, or was on Mo or a compound."], "this_network": {"fragments": 69, "steps": {"with a saddle": 89, "with no saddle on their lowest proposed path": 2, "with an estimated top": 4, "dropped, since a fragment of theirs falls apart by itself": 1}, "layers": 15}, "how_steps_are_given": "Each functional's list is the reaction energy and the barrier (electronic, in eV), and log10 of the rate constant per second at 200, 300 and 400 °C. All are for the bare face, and count from reactants that lie apart, so crowding changes them. A rate is the constant times each reactant's coverage, and a landing's is for one site at its dose's pressure. The bonds and the prefactor are rev-vdW-DF2's, and the prefactor goes with the electronic barrier at 300 °C. The lists of fastest steps rank only scissions, chosen transfers and desorption, and not additions or most other reverse steps, which may be faster.", "cycle": {"simulation": "rev-vdW-DF2's at 350 °C", "outcome": "self-limited growth, off the film's composition", "its last cycle's balance for each Rh atom, to two figures, without traces but with side reactions, which an endless supply of gas can make huge": "Rh(C2H4)2Cp(g) + 0.22 SiCl4(g) + 0.94 H2(g) → 0.22 Rh2Si(s) + 0.56 Rh(s) + CpH(g) + 2 C2H4(g) + 0.88 HCl(g)", "route": "One closed route along that cycle's net flows, for one unit of Rh. Others run beside it, so its net reaction needn't be the balance. On balance this route takes up no SiCl4.", "net": {"reaction": "Rh(C2H4)2Cp(g) + 1/2 H2(g) → Rh(s) + CpH(g) + 2 C2H4(g)", "electronic energy, and free energy at 200, 300 and 400 °C with each gas at 1 bar, in eV": {"rev-vdW-DF2": [0.31, -0.92, -1.16, -1.4], "r²SCAN+rVV10": [0.48, -0.75, -1.0, -1.24], "optB88-vdW": [0.24, -0.98, -1.23, -1.47], "RPBE": [0.0, -1.23, -1.48, -1.72]}, "agreement": "The functionals agree on the sign at 300 °C, where they differ by up to 0.48 eV, or 39% of its mean size.", "by_other_methods": {"about": "Enthalpy at 298 K, partly from measurement. The gases and the solid's free atoms are in each method, in Gaussians, with rev-vdW-DF2's vibrations. The atoms condense by their elements' measured enthalpies of sublimation (CRC Handbook, 2000), and a compound forms from its elements in rev-vdW-DF2. It has no spin–orbit coupling, whose lowering of a heavy atom would put deposition further downhill. No rate or simulation uses it. Against the tabulated enthalpies of 12 reductions of gaseous halides and oxides by H₂, the mean absolute error was 0.46 eV (20% of the mean size) in ωB97M-V, 0.55 (23%) in ωB97M(2) and 0.35 (15%) in CCSD(T). So ωB97M-V missed our pass mark (0.5 eV and 15%). On the 26 reactions by which the slabs' methods were checked, the mean absolute error was 0.72 eV (21% of the mean size) in ωB97M-V, 0.85 (25%) in ωB97M(2) and 0.32 (9.4%) in CCSD(T). On the 3 that burn ligands, the mean absolute error was 1.68 eV (2.7% of the mean size) in ωB97M-V, 1.68 (2.7%) in ωB97M(2) and 0.32 (2.1%) in CCSD(T) (on the 1 that gave a value). No scored case had Rh or Ir.", "enthalpy_at_25_°C_eV": {"CCSD(T)": 0.2, "ωB97M-V": -0.28, "ωB97M(2)": 0.46}}}, "doses": [{"dose": "Rh(C2H4)2Cp", "sum": "Rh(C2H4)2Cp(g) → Rh(cyclo[CCHCHCHCH])* + 2 C2H4(g) + 1/2 H2(g)", "steps": [{"step": "Rh(C2H4)2Cp(g) → Rh(C2H4)2(Cp)*", "rev-vdW-DF2": [-0.96, 0.0, 3.7, 3.7, 3.7], "r²SCAN+rVV10": [-1.12, 0.0, 3.7, 3.7, 3.7], "optB88-vdW": [-1.07, 0.0, 3.7, 3.7, 3.7], "RPBE": [0.36, 0.36, -6.0, -5.1, -4.4]}, {"step": "Rh(C2H4)2(Cp)* → Rh(C2H4)(Cp)* + C2H4*", "rev-vdW-DF2": [-1.66, 0.57, 8.7, 9.7, 10.4], "r²SCAN+rVV10": [-1.84, 0.61, 8.3, 9.4, 10.2], "optB88-vdW": [-1.64, 0.45, 10.0, 10.8, 11.3], "RPBE": [-1.43, 0.55, 8.9, 9.9, 10.6], "bonds_at_the_saddle": "Rh–C 2.96 Å", "log10_prefactor": 14.7}, {"step": "Rh(C2H4)(Cp)* → Rh(Cp)* + C2H4*", "rev-vdW-DF2": [-0.68, 0.54, 8.4, 9.4, 10.1], "r²SCAN+rVV10": [-0.73, 0.58, 8.0, 9.1, 9.9], "optB88-vdW": [-0.72, 0.47, 9.3, 10.1, 10.7], "RPBE": [-1.12, 0.38, 10.2, 10.9, 11.4], "bonds_at_the_saddle": "Rh–C 2.85 Å", "log10_prefactor": 14.2}, {"step": "Rh(Cp)* → Rh(cyclo[CCHCHCHCH])* + H*", "rev-vdW-DF2": [0.37, 1.66, -4.0, -1.1, 0.9], "r²SCAN+rVV10": [0.38, 1.82, -5.6, -2.5, -0.3], "optB88-vdW": [0.35, 1.7, -4.4, -1.5, 0.6], "RPBE": [0.83, 2.05, -8.1, -4.5, -2.0], "bonds_at_the_saddle": "C–H 1.75 Å", "log10_prefactor": 13.5}, {"step": "C2H4* → C2H4(g)", "times": "2", "rev-vdW-DF2": [1.03, 1.03, 6.6, 8.4, 9.7], "r²SCAN+rVV10": [1.18, 1.18, 5.0, 7.1, 8.5], "optB88-vdW": [1.08, 1.08, 6.2, 8.1, 9.3], "RPBE": [0.53, 0.53, 12.0, 12.9, 13.1], "log10_prefactor": 17.5}, {"step": "2 H* → H2*", "times": "1/2", "note": "Its top is the highest of several saddles.", "rev-vdW-DF2": [0.52, 0.73, 6.4, 7.7, 8.5], "r²SCAN+rVV10": [0.69, 0.84, 5.3, 6.7, 7.7], "optB88-vdW": [0.55, 0.88, 4.9, 6.4, 7.5], "RPBE": [0.46, 0.84, 5.3, 6.7, 7.7], "bonds_at_the_saddle": "H–H 1.30 Å", "log10_prefactor": 14.1}, {"step": "H2* → H2(g)", "times": "1/2", "rev-vdW-DF2": [0.05, 0.05, 11.7, 11.7, 11.6], "r²SCAN+rVV10": [0.05, 0.05, 11.7, 11.7, 11.6], "optB88-vdW": [0.07, 0.07, 11.6, 11.5, 11.5], "RPBE": [-0.01, 0.0, 12.4, 12.3, 12.1], "log10_prefactor": 12.2}]}, {"dose": "H2", "sum": "Rh(cyclo[CCHCHCHCH])* + H2(g) → Rh(s) + CpH(g)", "steps": [{"step": "Rh(cyclo[CCHCHCHCH])* → Rh* + cyclo[CCHCHCHCH]*", "rev-vdW-DF2": [1.17, 1.65, -3.7, -0.7, 1.4], "r²SCAN+rVV10": [1.27, 1.78, -5.1, -1.9, 0.4], "optB88-vdW": [1.08, 1.58, -3.0, -0.2, 1.9], "RPBE": [1.17, 1.59, -3.1, -0.2, 1.8], "bonds_at_the_saddle": "Rh–C 2.51 Å", "log10_prefactor": 13.8}, {"step": "H2(g) → H2*", "rev-vdW-DF2": [-0.05, 0.0, 5.8, 5.7, 5.7], "r²SCAN+rVV10": [-0.05, 0.0, 5.8, 5.7, 5.7], "optB88-vdW": [-0.07, 0.0, 5.8, 5.7, 5.7], "RPBE": [0.01, 0.01, 5.8, 5.7, 5.7]}, {"step": "H2* → 2 H*", "note": "Its top is the highest of several saddles.", "rev-vdW-DF2": [-0.52, 0.21, 8.6, 8.8, 9.0], "r²SCAN+rVV10": [-0.69, 0.15, 9.3, 9.4, 9.5], "optB88-vdW": [-0.55, 0.32, 7.4, 7.8, 8.1], "RPBE": [-0.46, 0.39, 6.7, 7.3, 7.7], "bonds_at_the_saddle": "H–H 1.30 Å", "log10_prefactor": 10.7}, {"step": "cyclo[CCHCHCHCH]* + H* → (Cp)*", "rev-vdW-DF2": [-0.29, 0.89, 4.0, 5.6, 6.7], "r²SCAN+rVV10": [-0.2, 1.11, 1.7, 3.7, 5.1], "optB88-vdW": [-0.28, 0.99, 3.0, 4.8, 6.0], "RPBE": [-0.39, 1.0, 2.9, 4.7, 5.9], "bonds_at_the_saddle": "C–H 1.78 Å", "log10_prefactor": 13.5}, {"step": "(Cp)* + H* → CpH*", "rev-vdW-DF2": [-0.48, 0.59, 6.4, 7.4, 8.1], "r²SCAN+rVV10": [-0.51, 0.64, 6.0, 7.0, 7.8], "optB88-vdW": [-0.42, 0.74, 4.9, 6.1, 7.0], "RPBE": [-0.36, 0.81, 4.1, 5.5, 6.4], "bonds_at_the_saddle": "C–H 1.64 Å", "log10_prefactor": 12.6}, {"step": "CpH* → CpH(g)", "rev-vdW-DF2": [1.77, 1.77, 0.4, 3.5, 5.7], "r²SCAN+rVV10": [2.01, 2.01, -2.1, 1.4, 3.9], "optB88-vdW": [1.75, 1.75, 0.6, 3.7, 5.8], "RPBE": [0.64, 0.64, 12.4, 13.1, 13.1], "log10_prefactor": 19.1}, {"step": "Rh* → Rh(s)", "reaction_energy_eV": {"rev-vdW-DF2": -0.7, "r²SCAN+rVV10": -0.77, "optB88-vdW": -0.65, "RPBE": -0.54}}]}]}, "competing_reactions": {"fastest_steps_of_each_reactant_and_ligand": {"Rh(C2H4)2(Cp)*": [{"step": "Rh(C2H4)2(Cp)* → Rh(C2H4)2Cp(g)", "rev-vdW-DF2": [0.96, 0.96, 8.6, 10.2, 11.3], "r²SCAN+rVV10": [1.12, 1.12, 6.9, 8.8, 10.1], "optB88-vdW": [1.07, 1.07, 7.4, 9.2, 10.4], "RPBE": [-0.36, 0.0, 13.0, 13.1, 13.1], "log10_prefactor": 18.7}, {"step": "Rh(C2H4)2(Cp)* → Rh(C2H4)(Cp)* + C2H4*", "values": "as above"}, {"step": "Rh(C2H4)2(Cp)* → Rh(cyclo[CCHCHCHCH])(C2H4)2* + H*", "rev-vdW-DF2": [-1.05, 0.64, 7.6, 8.5, 9.1], "r²SCAN+rVV10": [-1.13, 0.63, 7.8, 8.7, 9.3], "optB88-vdW": [-0.95, 0.71, 6.9, 7.9, 8.7], "RPBE": [-0.25, 0.65, 7.5, 8.4, 9.1], "bonds_at_the_saddle": "C–H 1.51 Å", "log10_prefactor": 14.2}], "SiCl4*": [{"step": "SiCl4* → SiCl4(g)", "rev-vdW-DF2": [0.43, 0.43, 11.7, 12.3, 12.6], "r²SCAN+rVV10": [0.51, 0.51, 10.9, 11.6, 12.1], "optB88-vdW": [0.56, 0.56, 10.4, 11.2, 11.7], "RPBE": [-0.28, 0.0, 13.0, 13.1, 13.1], "log10_prefactor": 16.1}, {"step": "SiCl4* → SiCl3* + Cl*", "rev-vdW-DF2": [-1.37, 0.88, 3.3, 4.9, 6.0], "r²SCAN+rVV10": [-1.42, 1.02, 1.8, 3.7, 5.0], "optB88-vdW": [-1.32, 0.88, 3.3, 4.9, 6.0], "RPBE": [-0.91, 1.16, 0.3, 2.5, 4.0], "bonds_at_the_saddle": "Cl–Si 2.15 Å", "log10_prefactor": 12.6}], "H2*": [{"step": "H2* → H2(g)", "values": "as above"}, {"step": "H2* → 2 H*", "values": "as above"}], "C2H4*": [{"step": "C2H4* → C2H4(g)", "values": "as above"}, {"step": "C2H4* → CH2CH* + H*", "rev-vdW-DF2": [0.37, 0.89, 4.9, 6.3, 7.3], "r²SCAN+rVV10": [0.35, 0.9, 4.8, 6.2, 7.2], "optB88-vdW": [0.33, 1.02, 3.5, 5.1, 6.3], "RPBE": [0.31, 1.12, 2.4, 4.2, 5.5], "bonds_at_the_saddle": "C–H 1.69 Å", "log10_prefactor": 14.1}, {"step": "C2H4* → 2 CH2*", "rev-vdW-DF2": [0.51, 1.67, -4.1, -1.1, 1.1], "r²SCAN+rVV10": [0.45, 1.79, -5.4, -2.1, 0.2], "optB88-vdW": [0.58, 1.76, -5.1, -1.9, 0.4], "RPBE": [0.75, 1.93, -6.9, -3.4, -0.9], "bonds_at_the_saddle": "C–C 2.08 Å", "log10_prefactor": 13.6}], "(Cp)*": [{"step": "(Cp)* → cyclo[CCHCHCHCH]* + H*", "rev-vdW-DF2": [0.29, 1.19, 1.5, 3.4, 4.8], "r²SCAN+rVV10": [0.2, 1.31, 0.2, 2.4, 3.9], "optB88-vdW": [0.28, 1.27, 0.6, 2.8, 4.3], "RPBE": [0.39, 1.39, -0.6, 1.7, 3.4], "bonds_at_the_saddle": "C–H 1.78 Å", "log10_prefactor": 13.9}, {"step": "(Cp)* → CHCHCHCHCH*", "rev-vdW-DF2": [0.46, 1.84, -6.0, -2.7, -0.4], "r²SCAN+rVV10": [0.33, 1.9, -6.7, -3.3, -0.9], "optB88-vdW": [0.52, 1.81, -5.7, -2.5, -0.2], "RPBE": [0.79, 1.83, -5.9, -2.6, -0.4], "bonds_at_the_saddle": "C–C 2.73 Å", "log10_prefactor": 13.4}]}, "the_precursor_alone": {"about": "One dose and purge of the precursor on the clean face at 400 °C, in rev-vdW-DF2's simulation.", "gases_given_off_less_taken_up_per_nm2": {"C2H4(g)": 7.7, "Rh(C2H4)2Cp(g)": -3.9, "CpH(g)": 1.1, "H2(g)": 0.84, "C2H2(g)": 0.12}, "left_on_each_nm2": {"cyclo[CCHCHCHCH]*": 2.1, "Rh(cyclo[CCHCHCHCH])*": 0.58, "CHCHCH*": 0.11}, "one_of_its_routes": "Rh(C2H4)2Cp(g) → Rh(cyclo[CCHCHCHCH])* + 2 C2H4(g) + 1/2 H2(g)", "steps": [{"step": "Rh(C2H4)2Cp(g) → Rh(C2H4)2(Cp)*", "values": "as above"}, {"step": "Rh(C2H4)2(Cp)* → Rh(C2H4)(Cp)* + C2H4*", "values": "as above"}, {"step": "Rh(C2H4)(Cp)* → Rh(Cp)* + C2H4*", "values": "as above"}, {"step": "Rh(Cp)* → Rh(cyclo[CCHCHCHCH])* + H*", "values": "as above"}, {"step": "C2H4* → C2H4(g)", "times": "2", "values": "as above"}, {"step": "2 H* → H2*", "times": "1/2", "values": "as above"}, {"step": "H2* → H2(g)", "times": "1/2", "values": "as above"}]}, "by_thermodynamics": {"about": "Each reactant's most favourable overall reaction by itself or with the film, whatever its rate, among the calculated solids and this network's gases, by rev-vdW-DF2's free energy at 300 °C.", "Rh(C2H4)2Cp": {"reaction": "3/2 RhSi(s) + Rh(C2H4)2Cp(g) → 1/2 Rh5Si3(s) + 23/4 C(s) + 13/4 CH4(g)", "electronic energy, and free energy at 200, 300 and 400 °C with each gas at 1 bar, in eV": {"rev-vdW-DF2": [-5.26, -6.59, -6.85, -7.08], "r²SCAN+rVV10": [-5.41, -6.74, -7.0, -7.24], "optB88-vdW": [-5.3, -6.63, -6.89, -7.13], "RPBE": [-4.54, -5.87, -6.13, -6.37]}, "agreement": "The functionals agree on the sign at 300 °C, where they differ by up to 0.87 eV, or 13% of its mean size."}, "SiCl4": "none", "H2": "none"}, "decomposition_in_the_gas": {"method": "Single points in Gaussian bases in our DFT code, on PBE0-D3(BJ) structures, for the single steps that a search with the learned potential OrbMol-v2 found likeliest. Saddles have transition-state theory's rates, and bonds that break without one a ceiling, from rejoining at every collision. The rates are for 10 Pa of the vapour in 100 Pa of N2, and are forward ones alone, so less is lost where the products rejoin. Surfaces, chains and routes of several steps aren't counted, and can be far faster. Against 5 measured rates of silanes' and aluminium alkyls' eliminations at high pressure, the rates were off by a mean factor of 18.1 in ωB97M-V, 19.8 in PBE0-D3(BJ) and 86.0 in r²SCAN-D4. As free-energy barriers, in ωB97M-V, 8 differences between them of over 0.2 eV (0.68 on average) were 29% off, and 100% had the right sign. So ωB97M-V missed our pass mark (tenfold, with differences under 50% off and 85% right in sign). No transition metal's rate was checked, nor the slowing at low pressure. These rates aren't in the simulation.", "Rh(C2H4)2Cp": {"fastest_at_400_°C": "Rh(C2H4)2Cp → Rh(C2H4)Cp + C2H4", "log10 of a ceiling on the calculated channels' forward rate per second at 200, 300 and 400 °C": {"ωB97M-V": [0.8, 3.8, 5.6], "PBE0-D3(BJ)": [-0.7, 2.6, 4.8], "r²SCAN-D4": [-1.7, 1.7, 4.1], "ωB97M(2)": [-1.8, 1.7, 4.1], "CCSD(T)": [-0.9, 2.4, 4.7]}}, "SiCl4": {"fastest_at_400_°C": "SiCl4 → SiCl3 + Cl", "log10 of a ceiling on the calculated channels' forward rate per second at 200, 300 and 400 °C": {"ωB97M-V": [-33.7, -25.2, -19.3], "PBE0-D3(BJ)": [-31.8, -23.6, -18.0], "r²SCAN-D4": [-31.6, -23.5, -17.9], "ωB97M(2)": [-33.3, -24.9, -19.1], "CCSD(T)": [-32.7, -24.4, -18.6]}}, "H2": {"fastest_at_400_°C": "H2 → 2 H", "log10 of a ceiling on the calculated channels' forward rate per second at 200, 300 and 400 °C": {"ωB97M-V": [-39.8, -31.6, -25.8], "PBE0-D3(BJ)": [-38.0, -30.1, -24.5], "r²SCAN-D4": [-39.4, -31.3, -25.6], "ωB97M(2)": [-39.8, -31.6, -25.8], "CCSD(T)": [-40.2, -31.9, -26.1]}}}}, "simulated_growth": {"about": "Simulated every 25 °C. Growth is the metal's atoms a nm² in the last cycle, and counts from 0.15. It's unlimited, as in chemical vapour deposition, if it's over 30 or if a dose of the precursor by itself still deposits over a quarter as much after 200 to 1,900 s of it, on the shared steps, which lack any traps or routes that this cycle's add. That deposit may then still be changing, by tenfold or more. What one reactant deposits otherwise is named at about that share, and etching is a net loss of the metal. Such rates assume an endless supply of gas. Self-limited growth needn't be saturated, since the cycle may clear the residues that stop a reactant by itself. A window is where growth is self-limited, the metal's share of the deposit is within 9 at.% of the film's, the precursor doesn't go on depositing with its residues, and no foreign solid is named. One is named only if it's favoured at the end of every dose (in unlimited growth, of the precursor's), among the elements and the incomplete set of compounds, nearly all binary, that were calculated. The face also has to hold over one atom a nm² of each of its foreign elements, even if only in whole ligands, so a solid may be favoured within a window too. Of several, the one that gains most for each of its atoms is named, though another may be more stable. All four functionals put every checked deposition from a halide, a carbonyl or RuO4 too far uphill, by about half of its enthalpy's mean size, so a lack of growth, or etching, may be false even where they agree.", "doubt": "The precursor's carbon has no sink in the model's main runs, so any that stays shuts the face, and limits the growth by assumption. A lack of deposition by the precursor alone, or a window's upper end, is therefore no sign that it's stable. In the other limit, if its carbon can also become graphite with no barrier, which may be too easy, the precursor alone first goes on depositing at 600 °C in rev-vdW-DF2. Only bare C atoms and chains become graphite, so any other fragments can jam the face, and delay that by over 100 K.", "rev-vdW-DF2": {"outcomes": {"50 to 275 °C": "no growth of RhSi", "300 to 650 °C": "self-limited growth, off the film's composition"}, "°C": [100, 150, 200, 250, 300, 350, 400], "Rh in a cycle": [0, 0, 0, 0.062, 0.33, 1.7, 2.6], "Si in a cycle": [0, 0, 0, 0.025, 0.13, 0.37, 0.54], "Rh from the precursor alone, with no sink for its carbon": [0, 0, 0, 0.027, 0.0061, 0, 0], "Rh from the precursor alone, if its residues can form solids, and its carbon graphite, with no barrier": [0, 0, 0, 0.027, 0.0061, 0, 0], "still_changing_in_the_last_cycle": "250 °C", "earlier_cycles_that_did_grow_where_the_last_doesn't,_if_ten_or_more": {"275 °C": 23}, "C left in broken ligands by its first dose": [1.3, 1.0, 0.86, 0.94, 4.7, 12, 14], "at_275_°C_where_the_cycles_give_no_growth": {"left_on_each_nm2": {"Rh(Cp)*": 2.0, "Cl*": 1.1, "Rh(cyclo[CCHCHCHCH])*": 0.4}, "most_limiting_step": "SiCl4* → SiCl3* + Cl*, in the dose and purge of SiCl4. Its barrier on the bare face is 0.88 eV. Made ten times faster both ways, it raises the growth a few cycles later from 0.12 to 0.27, the most of 21 tried that pile up no residue. Over the last 20 of 200 more cycles the mean growth is 0.28 with that haste, and 0.12 without."}}, "r²SCAN+rVV10": {"outcomes": {"50 to 325 °C": "no growth of RhSi", "350 to 650 °C": "self-limited growth, off the film's composition"}, "°C": [100, 150, 200, 250, 300, 350, 400], "Rh in a cycle": [0, 0, 0, 0, 0.064, 0.22, 0.62], "Si in a cycle": [0, 0, 0, 0, 0.024, 0.11, 0.29], "Rh from the precursor alone, with no sink for its carbon": [0, 0, 0, 0, 0.025, 0.0088, 0], "Rh from the precursor alone, if its residues can form solids, and its carbon graphite, with no barrier": [0, 0, 0, 0, 0.025, 0.0088, 0], "still_changing_in_the_last_cycle": "300 °C", "earlier_cycles_that_did_grow_where_the_last_doesn't,_if_ten_or_more": {"325 °C": 23}, "C left in broken ligands by its first dose": [4.0, 3.1, 2.4, 2.1, 2.0, 4.5, 12], "at_325_°C_where_the_cycles_give_no_growth": {"left_on_each_nm2": {"Rh(Cp)*": 2.2, "Cl*": 0.83, "Rh(cyclo[CCHCHCHCH])*": 0.23}, "most_limiting_step": "SiCl4* → SiCl3* + Cl*, in the dose and purge of SiCl4. Its barrier on the bare face is 1.02 eV. Made ten times faster both ways, it raises the growth a few cycles later from 0.11 to 0.24, the most of 21 tried that pile up no residue. Over the last 20 of 200 more cycles the mean growth is 0.27 with that haste, and 0.11 without."}}, "optB88-vdW": {"outcomes": {"50 to 275 °C": "no growth of RhSi", "300 to 650 °C": "self-limited growth, off the film's composition"}, "°C": [100, 150, 200, 250, 300, 350, 400], "Rh in a cycle": [0, 0, 0, 0.036, 0.44, 1.8, 2.6], "Si in a cycle": [0, 0, 0, 0.017, 0.11, 0.45, 0.76], "Rh from the precursor alone, with no sink for its carbon": [0, 0, 0, 0.027, 0.022, 0.008, 0], "Rh from the precursor alone, if its residues can form solids, and its carbon graphite, with no barrier": [0, 0, 0, 0.027, 0.022, 0.008, 0], "still_changing_in_the_last_cycle": "250 °C", "earlier_cycles_that_did_grow_where_the_last_doesn't,_if_ten_or_more": {"275 °C": 18}, "C left in broken ligands by its first dose": [0, 0.0075, 0.014, 0.16, 2.4, 11, 17], "at_275_°C_where_the_cycles_give_no_growth": {"left_on_each_nm2": {"Cl*": 2.5, "Rh(Cp)*": 2.1, "Rh(cyclo[CCHCHCHCH])*": 0.34}, "most_limiting_step": "cyclo[CCHCHCHCH]* + H* → (Cp)*, in the dose and purge of H2. Its barrier on the bare face is 0.99 eV. Made ten times faster both ways, it raises the growth a few cycles later from 0.12 to 0.24, the most of 19 tried that pile up no residue. Over the last 20 of 200 more cycles the mean growth is 0.24 with that haste, and 0.11 without."}}, "RPBE": {"outcomes": {"50 to 650 °C": "no growth of RhSi"}, "°C": [100, 150, 200, 250, 300, 350, 400], "Rh in a cycle": [0, 0, 0, 0, 0, 0, 0], "Si in a cycle": [0, 0, 0, 0, 0, 0, 0], "Rh from the precursor alone, with no sink for its carbon": [0, 0, 0, 0, 0, 0, 0], "Rh from the precursor alone, if its residues can form solids, and its carbon graphite, with no barrier": [0, 0, 0, 0, 0, 0, 0], "C left in broken ligands by its first dose": [0, 0, 0, 0, 0, 0, 0], "at_400_°C_where_the_cycles_give_no_growth": {"left_on_each_nm2": {}, "most_limiting_step": "Rh(C2H4)2(Cp)* → Rh(C2H4)(Cp)* + C2H4*, in the dose and purge of Rh(C2H4)2Cp. Its barrier on the bare face is 0.55 eV. Made ten times faster both ways, it raises the growth a few cycles later from 3.4e-06 to 2.3e-05, the most of 17 tried that pile up no residue. Over the last 20 of 200 more cycles the mean growth is 3.2e-05 with that haste, and 3.4e-06 without."}}, "rev-vdW-DF2, if every adsorbate crowds every other": {"50 to 275 °C": "no growth of RhSi", "300 to 650 °C": "self-limited growth, off the film's composition"}, "rev-vdW-DF2, if a metal atom can join or leave the film with one halogen, as at a kink": {"50 to 275 °C": "no growth of RhSi", "300 to 650 °C": "self-limited growth, off the film's composition"}}, "one_simulated_cycle": {"about": "Cycle 100 of rev-vdW-DF2's simulation at 350 °C, on each nm². Only the largest amounts are given.", "doses": [{"dose": "Rh(C2H4)2Cp", "gases_given_off_less_taken_up": {"C2H4(g)": 3.4, "Rh(C2H4)2Cp(g)": -1.7, "H2(g)": 0.86, "C2H2(g)": 0.0055}, "left_after_its_purge": {"Rh(cyclo[CCHCHCHCH])*": 2.5, "Cl*": 0.062, "Rh*": 0.06}, "change_in_solids": {}}, {"dose": "SiCl4", "gases_given_off_less_taken_up": {"SiCl4(g)": -0.37}, "left_after_its_purge": {"Rh(cyclo[CCHCHCHCH])*": 2.6, "Cl*": 1.6, "Rh*": 0.06}, "change_in_solids": {"Rh(s)": -0.75, "Rh2Si(s)": 0.37}}, {"dose": "H2", "gases_given_off_less_taken_up": {"H2(g)": -2.5, "CpH(g)": 1.7, "HCl(g)": 1.5}, "left_after_its_purge": {"Rh(cyclo[CCHCHCHCH])*": 0.84, "Cl*": 0.063, "Rh*": 0.06}, "change_in_solids": {"Rh(s)": 1.7}}]}, "simulated_window_up_to_400_°C": {"rev-vdW-DF2": "none", "r²SCAN+rVV10": "none", "optB88-vdW": "none", "RPBE": "none", "agreement": "No functional has one.", "rev-vdW-DF2, if every adsorbate crowds every other": "none", "rev-vdW-DF2, if a metal atom can join or leave the film with one halogen, as at a kink": "none", "self-limited growth, without the window's other conditions": {"rev-vdW-DF2": "300 to 400 °C", "r²SCAN+rVV10": "350 to 400 °C", "optB88-vdW": "300 to 400 °C", "RPBE": "none"}}}